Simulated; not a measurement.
{"formula": "Ba3ZrS5", "space_group": "I4/mcm", "property": "surface energy and band edges", "of": {"face": "(1 1 2)", "termination": "half a plane of Ba4S2, with 2 S at 1.39 Å beneath it as cut"}, "method": {"name": "r²SCAN+rVV10 on a slab, with HSE06 for the band edges that are marked so", "program": "dft", "known_error": "In our tests on ten faces, ionisation energies were on average 0.4 eV off in HSE06 and 0.8 in r²SCAN, and up to 1.1 and 1.7 too low (MgO), and seven faces' affinities 0.3 and 0.4 eV off on average, and up to 0.9 and 1.2; the surface energy is untested."}, "notes": ["The cut leaves half of one plane on each side, and a face that ends in a whole plane can have very different values.", "The cut breaks 21.5 Ba–S (3.06 to 3.62 Å) bonds per nm², for the two new faces together.", "The slab is bare and stoichiometric. A learned potential (PET-OMat) chose its cut and starting positions, from which r²SCAN+rVV10 relaxed it, with its middle held. A reconstruction may have been missed.", "The remaining notes are on the crystal's structure and ground state.", "The gap in r²SCAN+rVV10 is typically 20 to 30% too narrow, by our tests."], "values": {"surface_energy_J_per_m2": 0.66, "ionisation_energy_eV": 3.6, "electron_affinity_eV": 1.79, "ionisation_energy_hse06_eV": 3.88, "electron_affinity_hse06_eV": 1.54, "gap_at_face_eV": 1.81, "tensile_surface_stress_averaged_over_directions_N_per_m": 0.0, "outer_atoms_move_out_from_slab_middle_A": {"Ba": {"least": -0.59, "greatest": -0.38}, "S": -0.09}}, "structure": {"cell": {"a": 8.423, "c": 14.475}, "sites": [["Ba", "4a", 0, 0, 0.25], ["Ba", "8h", 0.1601, 0.6601, 0], ["Zr", "4b", 0, 0.5, 0.25], ["S", "4c", 0, 0, 0], ["S", "16l", 0.1567, 0.6567, 0.3514]], "relaxed_in": "r²SCAN+rVV10", "starting_structure": "a calculated one from the Alexandria database", "slab": {"atoms": 90, "thickness_A": 23.0, "surface_cell": {"a": 9.37, "b": 11.91, "gamma": 90.0}}}, "ground_state": {"method": "r²SCAN+rVV10", "program": "dft", "energy_above_hull_meV_per_atom": 63, "magnetic_order": "none"}, "run_times": {"this_property": ["The learned potential PET-OMat, first guess at the structure, which DFT may not use (18 atoms): 14 s on 4 vCPUs (AMD EPYC).", "The learned potential PET-OMat, screening and relaxations of candidate slabs, 3 runs (at most 128 atoms): from 2.4 min (1 face) to 6.8 min (12 faces) on 16 vCPUs, summing to 12 min.", "r²SCAN+rVV10 relaxation in a fixed cell, 10 runs (cell with vacuum): from 17 s (36 atoms, 4 k-points, 5 steps) to 1.9 min (54 atoms, 4 k-points, 6 steps) on 16 vCPUs, summing to 8.6 min.", "r²SCAN+rVV10 single point, 15 runs: from 10 s (36 atoms, 24 k-points) to 75 s (108 atoms, 6 k-points, cell with vacuum) on 16 vCPUs, summing to 8.2 min.", "r²SCAN+rVV10 single point, 3 runs: from 42 s (18 atoms, 36 k-points) to 98 s (36 atoms, 4 k-points, cell with vacuum) on 4 vCPUs (Intel Xeon), summing to 3.0 min.", "r²SCAN+rVV10 single point with band energies, 5 runs (cell with vacuum): from 38 s (54 atoms, 9 k-points, bands at 10 k-points) to 3.7 min (108 atoms, 6 k-points, bands at 14 k-points) on 16 vCPUs, summing to 10 min.", "r²SCAN+rVV10 single point with band energies (18 atoms, 16 k-points, bands at 1 k-point): 26 s on 4 vCPUs (Intel Xeon).", "HSE06 single point with band energies (18 atoms, 16 k-points, bands at 2 k-points): 21 s on 16 vCPUs (Intel Xeon).", "HSE06 single point, 3 runs (4 k-points, cell with vacuum): from 31 s (36 atoms) to 1.9 min (54 atoms) on 16 vCPUs, summing to 4.0 min.", "Together these used 12 vCPU-hours.", "These runs were for 5 cuts of its faces together."]}}